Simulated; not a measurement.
{"formula": "La2PdPtSi4", "space_group": "Amm2", "property": "plasma frequency and Fermi velocity", "method": {"name": "r²SCAN", "program": "The DFT code and BoltzTraP2 26.3.1", "known_error": "In our tests on 28 metals, its plasma frequencies missed the measured ones by 13% in the median and were mostly too high, most of all in the magnets Fe and FeSn, at 1.7 and 2.6 times the measured."}, "notes": ["BoltzTraP2 interpolated the bands from 1519 irreducible k-points. The sums over the Fermi surface are at 300 K, without spin–orbit coupling. The plasma frequency is Drude's, unscreened. All electrons are taken to have one mean free path λ, which isn't calculated. Correlations that make electrons heavier are left out."], "values": {"plasma_frequency_eV": 4.37, "rms_fermi_velocity_1e5_m_per_s": 6.51, "resistivity_times_mean_free_path_1e-16_ohm_m2": 17.6, "lowest_plasma_frequency_eV": 3.25, "highest_plasma_frequency_eV": 4.91, "resistivity_times_mean_free_path_along_best_axis_1e-16_ohm_m2": 14.7, "resistivity_times_mean_free_path_along_worst_axis_1e-16_ohm_m2": 28.9}, "structure": {"cell": {"a": 4.257, "b": 4.355, "c": 16.999}, "sites": [["La", "2a", 0, 0, 0], ["La", "2b", 0.5, 0, 0.2113], ["Pd", "2a", 0, 0, 0.7854], ["Pt", "2b", 0.5, 0, 0.4247], ["Si", "2a", 0, 0, 0.3545], ["Si", "2a", 0, 0, 0.6405], ["Si", "2b", 0.5, 0, 0.5682], ["Si", "2b", 0.5, 0, 0.856]], "relaxed_in": "r²SCAN", "starting_structure": "a calculated one from the Open Quantum Materials Database"}, "ground_state": {"method": "r²SCAN", "program": "dft", "energy_above_hull_meV_per_atom": 11, "magnetic_order": "none"}, "notes_on_the_results": {"notes": ["The plasma frequency is 4.91 eV along b, 4.76 along a and 3.25 along c, with a root mean square of 4.37. On their own k-mesh, these sums have 0.34 states per eV and atom at the Fermi level.", "The resistivity times λ is 14.7 × 10⁻¹⁶ Ω m² along b, 14.8 along a and 28.9 along c, with a harmonic mean of 17.6."]}, "run_times": {"this_property": ["r²SCAN single point with band energies (8 atoms, 270 k-points, bands at 88 k-points): 19 s on 4 vCPUs (AMD EPYC).", "r²SCAN single point with band energies, 6 runs (8 atoms, 270 k-points): from 9 s (bands at 224 k-points) to 33 s (bands at 1,519 k-points) on 16 vCPUs (AMD EPYC), summing to 1.8 min.", "BoltzTraP2, band interpolation and Boltzmann transport, 4 runs (8 atoms, 5 bands): from 5 s (88 irreducible k-points) to 14 s (1,519 irreducible k-points) on 4 vCPUs (Intel Xeon), summing to 30 s.", "Together these used 32 vCPU-minutes."]}}